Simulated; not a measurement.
{"formula": "C8H14ClGaN6S2", "space_group": "P-1", "property": "point defect", "of": {"defect": "Br on Cl's site"}, "method": {"name": "HSE06 supercell at one k-point, with the atoms held where r²SCAN+rVV10 left them after a search in PBEsol, and corrected for its size", "program": "VASP 6.6.1, with our DFT code for the band gap and the permittivities, and pydefect 0.10.1 for the correction"}, "notes": ["Charges from +2 to −2 were calculated, in a supercell of 192 atoms whose images lie 13.2 Å apart. There, at one mean-value k-point, away from Γ, VASP relaxed 15 defect structures with PBEsol, and then, with r²SCAN+rVV10, the best at each charge that the defect held. A relaxation stops, often at its first step in the second functional, once it is predicted to gain under 4 meV more in the first or 8 meV in the second, and that gain is counted. One that runs out of steps may have up to 50 meV left. The size correction (after Kumagai and Oba) uses a static permittivity of 3.3 to 5.5 by axis.", "VASP then ran HSE06 on one of the defect's structures and on the perfect cell, with the atoms held. Those are the states that were stable in r²SCAN or might become so, and the hybrid hasn't tested any other charge. The valence-band top is the perfect cell's highest level, moved by r²SCAN's step from its k-point to the true top, and the gap of 2.3 eV is HSE06's by our DFT code.", "An electron that might trap itself beside it wasn't sought. Only the nearest neighbours are listed, so longer bonds may be left out."], "caution": "The crystal's structure or ground state is in some doubt; see the notes after the results.", "values": {"host_band_gap_eV": 2.27, "stable_charges": [0], "transition_levels": []}, "structure": {"cell": {"a": 7.432, "b": 8.3, "c": 12.78, "alpha": 71.93, "beta": 87.4, "gamma": 63.33}, "sites": [["Ga", "2i", 0.0586, 0.1718, 0.1995], ["C", "2i", 0.0292, 0.8267, 0.2345], ["C", "2i", 0.0585, 0.3017, 0.7665], ["C", "2i", 0.2068, 0.7694, 0.3089], ["C", "2i", 0.2396, 0.7585, 0.9803], ["C", "2i", 0.237, 0.1644, 0.5373], ["C", "2i", 0.3285, 0.5693, 0.3809], ["C", "2i", 0.4687, 0.0165, 0.3213], ["C", "2i", 0.4913, 0.7768, 0.0878], ["N", "2i", 0.0433, 1.0002, 0.8347], ["N", "2i", 0.1962, 0.9326, 0.913], ["N", "2i", 0.2557, 0.9044, 0.3017], ["N", "2i", 0.3672, 0.9997, 0.6288], ["N", "2i", 0.3829, 0.6809, 0.0655], ["N", "2i", 0.4246, 0.8716, 0.357], ["H", "2i", 0.0151, 0.561, 0.2983], ["H", "2i", 0.0483, 0.325, 0.8468], ["H", "2i", 0.123, 0.1344, 0.509], ["H", "2i", 0.1629, 0.2917, 0.5626], ["H", "2i", 0.2199, 0.2324, 0.7572], ["H", "2i", 0.2653, 0.5416, 0.4598], ["H", "2i", 0.3238, 0.1934, 0.4693], ["H", "2i", 0.3288, 0.8921, 0.6574], ["H", "2i", 0.3307, 0.4693, 0.3414], ["H", "2i", 0.3847, 0.9179, 0.0907], ["H", "2i", 0.4176, 0.3101, 0.8326], ["H", "2i", 0.4258, 0.5439, 0.1117], ["H", "2i", 0.41, 0.2062, 0.9762], ["H", "2i", 0.4825, 0.543, 0.399], ["S", "2i", 0.1228, 0.6208, 0.97], ["S", "2i", 0.3332, 0.229, 0.2114], ["Cl", "2i", 0.1532, 0.7201, 0.6782]], "relaxed_in": "r²SCAN+rVV10", "starting_structure": "a measured one from the Crystallography Open Database"}, "ground_state": {"method": "r²SCAN+rVV10", "program": "our DFT code", "energy_above_hull_meV_per_atom": 221, "magnetic_order": "none"}, "notes_on_the_results": {"notes": ["The defect is neutral at every Fermi level, with no level found in the gap. No positive state was found to be stable in the gap. No negative state was found to be stable in the gap.", "Counting from the valence-band top, the study from r²SCAN+rVV10's energies, in the same gap, has no level in the gap.", "At a charge of 0, it has 2 H at 2.34 to 2.82 Å and 1 Ga at 2.42 Å, where Cl had 1 Ga at 2.26 Å and 2 H at 2.28 to 2.80 Å.", "The remaining notes are on the crystal's structure and ground state.", "Its volume ends 5% smaller than in the measured structure from which it began. The calculation leaves out thermal and zero-point expansion.", "In our tests on crystals of molecules, so narrow a gap in r²SCAN+rVV10 was typically 25 to 40% narrower than HSE06's, which may itself be too narrow."], "on_the_method": {"known_error": "This sort of defect wasn't checked systematically, but donors' levels deeper than 0.1 eV were 0.3 eV from measured ones on average, and anion vacancies' 0.5 eV."}}, "run_times": {"this_property": ["Our DFT code, r²SCAN single point, 2 runs (64 atoms): 10 s (18 k-points) and 33 s (75 k-points) on 16 vCPUs (Intel Xeon).", "Our DFT code, r²SCAN single point with band energies, 3 runs (64 atoms): from 30 s (18 k-points, bands at 38 k-points) to 63 s (18 k-points, bands at 95 k-points) on 16 vCPUs (Intel Xeon), summing to 2.2 min.", "Our DFT code, HSE06 single point with band energies (64 atoms, 18 k-points, bands at 2 k-points): 6.1 min on 32 vCPUs (Intel Xeon).", "Our DFT code, r²SCAN DFPT Γ-point phonons, permittivity and Born charges with their ground state (64 atoms, 24 k-points, further k-points of its own for the field's response): 3.7 min on 16 vCPUs (AMD EPYC).", "pydefect, finite-size charge corrections, 12 runs: 2 to 3 s each on 4 vCPUs (AMD EPYC), summing to 29 s.", "Its runs, timed or not, include those on the perfect crystal, and the semilocal search for the defect's structures."]}}